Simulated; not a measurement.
{"formula": "SrZnOS", "space_group": "Pca2_1", "property": "Bader charges", "method": {"name": "r²SCAN, with Bader's analysis of the density", "program": "our DFT code", "known_error": "In our tests on over 100 crystals, our DFT code's and VASP's mean charges of an element differed by 0.01 e in the median, and by about 0.3 e at most, in perchlorates, where our DFT code's match a calculation with all the electrons."}, "notes": ["A Bader charge is not an oxidation state: in a salt it's usually smaller, and in an alloy it also counts how the atoms share the space.", "Our own script averages the atoms' charges, and gives any maximum of the density on a bond between two like atoms of a non-metal or metalloid to those atoms.", "The remaining notes are on the crystal's structure and ground state.", "The gap in r²SCAN is typically 20 to 30% too narrow, by our tests."], "structure": {"cell": {"a": 6.036, "b": 8.904, "c": 5.818}, "sites": [["Sr", "4a", 0.0027, 0.179, 0], ["Zn", "4a", 0.0966, 0.5731, 0.0677], ["O", "4a", 0.1089, 0.5619, 0.4135], ["S", "4a", 0.0013, 0.1667, 0.5012]], "relaxed_in": "r²SCAN", "starting_structure": "a calculated one from the Open Quantum Materials Database"}, "values": {"mean_charges_e": {"Sr": 1.54, "Zn": 1.19, "O": -1.32, "S": -1.41}, "mean_basin_volumes_Å3": {"Sr": 18.2, "Zn": 12.1, "O": 15.3, "S": 32.5}}, "ground_state": {"method": "r²SCAN", "program": "our DFT code", "energy_above_hull_meV_per_atom": 35, "magnetic_order": "none"}, "notes_on_the_results": {"notes": ["The remaining notes are on the crystal's structure and ground state.", "The crystal lies 35 meV per atom above another structure of this formula, one from OQMD in space group P6_3mc."]}, "run_times": {"this_property": ["Our DFT code, r²SCAN single point with Bader charges (16 atoms, 120 k-points): 24 s on 4 vCPUs (AMD EPYC)."]}}